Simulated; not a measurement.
{"formula": "C26H34N4O6S2", "space_group": "P-1", "property": "Bader charges", "method": {"name": "r²SCAN+rVV10, with Bader's analysis of the density", "program": "our DFT code", "known_error": "In our tests on over 100 crystals, our DFT code's and VASP's mean charges of an element differed by 0.01 e in the median, and by about 0.3 e at most, in perchlorates, where our DFT code's match a calculation with all the electrons."}, "notes": ["Sites are numbered by element in the order of the structure's list, and are given only where an element's atoms differ by 0.05 e or more.", "A Bader charge is not an oxidation state: in a salt it's usually smaller, and in an alloy it also counts how the atoms share the space.", "Our own script averages the atoms' charges, and gives any maximum of the density on a bond between two like atoms of a non-metal or metalloid to those atoms.", "The remaining notes are on the crystal's structure and ground state.", "In a crystal of molecules, the gap in r²SCAN+rVV10 was typically 35 to 45% narrower than by G₀W₀ in our tests."], "values": {"mean_charges_e": {"C": 0.32, "H": 0.12, "O": -1.23, "N": -1.33, "S": 0.19}, "charges_of_unlike_sites_e": {"C1": 0.47, "C2": 1.66, "C3": 0.04, "C4": 0.04, "C5": 0.03, "C6": 0.03, "C7": 0.0, "C8": -0.21, "C9": 0.5, "C10": -0.01, "C11": 1.14, "C12": -0.03, "C13": 0.47, "H1": 0.64, "H2": 0.0, "H3": 0.05, "H4": 0.0, "H5": -0.01, "H6": 0.09, "H7": 0.0, "H8": -0.01, "H9": -0.01, "H10": 0.05, "H11": 0.07, "H12": 0.51, "H13": 0.06, "H14": 0.49, "H15": 0.04, "H16": 0.04, "H17": 0.03, "O1": -1.24, "O2": -1.27, "O3": -1.16}, "mean_basin_volumes_Å3": {"C": 8.5, "H": 5.9, "O": 15.7, "N": 15.4, "S": 29.2}}, "structure": {"cell": {"a": 7.159, "b": 10.482, "c": 10.336, "alpha": 108.04, "beta": 103.17, "gamma": 108.34}, "sites": [["C", "2i", 0.0066, 0.0329, 0.3527], ["C", "2i", 0.0127, 0.4314, 0.8186], ["C", "2i", 0.0603, 0.7462, 0.5645], ["C", "2i", 0.052, 0.6959, 0.9006], ["C", "2i", 0.0639, 0.954, 0.998], ["C", "2i", 0.0703, 0.2088, 0.099], ["C", "2i", 0.0868, 0.4658, 0.1985], ["C", "2i", 0.1311, 0.8958, 0.6443], ["C", "2i", 0.1548, 0.3352, 0.5172], ["C", "2i", 0.2205, 0.1164, 0.4341], ["C", "2i", 0.2943, 0.1627, 0.7945], ["C", "2i", 0.2946, 0.2673, 0.5169], ["C", "2i", 0.4252, 0.568, 0.6911], ["H", "2i", 0.0269, 0.7737, 0.2597], ["H", "2i", 0.1192, 0.7076, 0.0122], ["H", "2i", 0.1331, 0.484, 0.3137], ["H", "2i", 0.1428, 0.2221, 0.2105], ["H", "2i", 0.1404, 0.9675, 0.1091], ["H", "2i", 0.1641, 0.6903, 0.5604], ["H", "2i", 0.1851, 0.7356, 0.8662], ["H", "2i", 0.1914, 0.9957, 0.9596], ["H", "2i", 0.1997, 0.2486, 0.0614], ["H", "2i", 0.2334, 0.5024, 0.1773], ["H", "2i", 0.3288, 0.0636, 0.4347], ["H", "2i", 0.3553, 0.374, 0.9045], ["H", "2i", 0.4608, 0.3299, 0.5824], ["H", "2i", 0.4226, 0.6643, 0.0572], ["H", "2i", 0.439, 0.6798, 0.7439], ["H", "2i", 0.4655, 0.5271, 0.774], ["H", "2i", 0.4666, 0.4302, 0.3685], ["O", "2i", 0.1078, 0.7079, 0.2665], ["O", "2i", 0.1909, 0.4749, 0.9073], ["O", "2i", 0.212, 0.4819, 0.5957], ["N", "2i", 0.0899, 0.117, 0.7334], ["N", "2i", 0.4256, 0.3031, 0.8807], ["S", "2i", 0.3891, 0.0247, 0.7514]], "relaxed_in": "r²SCAN+rVV10", "starting_structure": "a measured one from the Crystallography Open Database"}, "ground_state": {"method": "r²SCAN+rVV10", "program": "our DFT code", "energy_above_hull_meV_per_atom": 153, "magnetic_order": "none"}, "notes_on_the_results": {"notes": ["The basins leave out 3% of the cell, where the density is under 0.001 electrons per bohr³."]}, "run_times": {"this_property": ["Our DFT code, r²SCAN+rVV10 single point with Bader charges (72 atoms, 72 k-points): 34 s on 16 vCPUs (Intel Xeon)."]}}